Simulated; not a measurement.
{"formula": "CoIrSb2", "space_group": "P-3m1", "property": "optical response and colour of a metal", "method": {"name": "r²SCAN", "program": "dft", "known_error": "In our tests on 21 metals, its reflectance near 633 nm missed the measured one by 4 percentage points in the median, but by 19 to 28 in copper, TiN and AuAl₂, and in an earlier test by 38 in VN."}, "notes": ["The spectrum is that of independent particles, without local fields or spin–orbit coupling. The free electrons' damping isn't calculated, but taken as 0.1 eV. The transitions between bands are smeared by 0.1 eV, and their lifetimes, which would smooth peaks and dips, are left out.", "A reflectance is a flat surface's at normal incidence, and the colour is that of its mirror reflection in daylight. They and ε are means over polarisations. The film is free-standing and has that mean ε, and the sunlight is AM1.5G. The sphere is far smaller than the wavelength, and a value for a range is a mean over photon energy.", "These are the figures of the magnetic order that is given, and can change much with that order. The plasma energy and colour can be far off if the moments are false. Its magnetic order, with its orbitals, has less symmetry than the structure, and so adds to any difference between polarisations. Domains, or warmth, would average that part out.", "The lowest plasmon is taken as the first energy at which ε₁ rises through zero with an ε₂ under 2, or under 5 if that zero is sharp. The strongest peak of energy loss can lie far higher. Over 8 eV ε₁ often grazes zero, so the plasmon can be many eV wide, and another zero could have counted. Its energy hasn't been tested against measurement.", "The remaining notes are on the crystal's structure and ground state.", "r²SCAN puts the magnetic metals Cr, Fe and Co too low in energy beside many of their compounds, so one that has been made can seem unstable, most of all where that element is among its competing phases."], "caution": "The crystal's structure or ground state is in some doubt; see the notes after the results.", "structure": {"cell": {"a": 3.964, "c": 5.335}, "sites": [["Co", "1a", 0, 0, 0], ["Ir", "1b", 0, 0, 0.5], ["Sb", "2d", "1/3", "2/3", 0.2368]], "relaxed_in": "r²SCAN", "starting_structure": "a calculated one from the Alexandria database"}, "values": {"unscreened_plasma_energy_of_free_electrons_eV": 4.65, "polarisation_of_plasmon_and_onset": "across c", "lowest_plasmon_eV": 19.71, "interband_onset_eV": null, "reflectance_percent": {"450 nm": 40, "550 nm": 48, "633 nm": 52, "650 nm": 53}, "permittivity_at_633_nm": {"ε1": -2.7, "ε2": 15}, "interband_ε2": {"0.5 eV": 80, "0.75 eV": 47, "1 eV": 30, "1.25 eV": 24, "1.5 eV": 19, "2 eV": 14, "3 eV": 11, "5 eV": 12}, "plasmonic_quality_−ε1/ε2_at_633_nm": 0.18, "colour_CIELAB": {"L*": 75, "a*": 1, "b*": 8, "C*": 8}, "sunlight_absorbed_by_an_opaque_piece_percent": 43, "daylight_through_a_10_nm_film_percent": 33, "width_of_hyperbolic_range_eV": null, "absorption_of_a_small_sphere_in_water_um2_per_um3": {"400 to 700 nm": 18, "700 to 1350 nm": 6.6}, "mean_interband_ε2_from_800_to_2500_nm": 36}, "ground_state": {"method": "r²SCAN", "program": "dft", "energy_above_hull_meV_per_atom": 179, "magnetic_order": "antiferromagnetic"}, "notes_on_the_results": {"notes": ["The free electrons' plasma energy is 4.65 eV (4.9 across c and 4.1 along c). The plasmon is given for light polarised across c, where the crystal conducts best. That polarisation's ε₁ first rises through zero at 2.59 eV, but with an ε₂ of 11 that is too damped to count as a plasmon. The lowest zero that is sharp, or has little loss, is the plasmon at 19.71 eV.", "Up to 8 eV, the mean ε₂ of the transitions between bands has a local peak of 17 at 4.6 eV. For light polarised across c, the ε₂ of the transitions between bands is already over 1 at 0.3 eV, the lowest energy that is looked at, so no onset is given. A clear window, in which it stays under 1 just above the plasmon, is looked for only where the plasmon lies under 5 eV.", "At 633 nm, by axis, ε is −5.7 + 17i across c and 3.2 + 11i along c. Depending on the polarisation, it reflects 59% across c and 39% along c, a contrast of 20 points.", "The absorption of a small sphere of it in water has no strong, clear peak between 0.5 and 5 eV, but rises to 41 μm² per μm³ by 5 eV. The sphere's plasmon needs ε₁ near −3.5 and a small ε₂.", "From 4.55 eV to 5.69 eV, ε₁ is negative for one polarisation and positive for another, and that is the widest of several such stretches. But to count as hyperbolic it has to be larger in size than ε₂ in both, and no such range is 0.05 eV wide. Within that stretch it comes nearest at 4.67 eV, where ε is −1.6 + 16i across c and 1.7 + 18i along c.", "The order of its spins splits polarisations that the structure makes alike, so its contrast between polarisations and any hyperbolic range may owe something to that order, and aren't given as values.", "The remaining notes are on the crystal's structure and ground state.", "Only some starts reach its moments, and DFT often gives such a metal moments that the real one lacks, so this one's may not be real."]}, "run_times": {"this_property": ["r²SCAN single point with independent-particle optics (8 atoms, 1,944 k-points, 129 bands, k·p interpolation between the k-points, spin-polarised): 5.1 min on 16 vCPUs (AMD EPYC)."]}}